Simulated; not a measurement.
{"formula": "RbPtPb", "space_group": "C2/m", "property": "orbital make-up of the electronic states", "method": {"name": "r²SCAN, with Löwdin's projections of the states", "program": "our DFT code", "known_error": "In our tests on 61 crystals, our DFT code and VASP agreed within 0.05 eV on a centre and 1 point on a share nine times in ten, but another choice of orbitals often changes a share by 10 to 60% of itself, and typically moves a centre by 0.1 eV, or by 0.3 for an early metal's d and 0.7 for a metal's p."}, "notes": ["Our DFT code projects the states on free atoms' orbitals, made orthogonal by Löwdin's method, and our own script averages over energy, so counts and shares are approximate.", "A shell's centre is the mean energy of the middle 80% of its filled states, over all its element's atoms, and its marks are the means around their 10% and 90% points. Its count includes its share of the bonds, so a formally empty shell has one too.", "Energies are from the Fermi level, and states are counted down to −12 eV, or −17 for Rb 4p, Pb 6s and Pb 6p. A shell may have gaps between its marks, so its centre is a mean and needn't be a level. Weight in a distant band can pull a mark far out, and the centre too.", "Densities of states are of both spins, and are converged to about 5%, except beside narrow peaks and in dips. Those at the Fermi level are averaged over about 0.1 eV, so beside a steep edge they take in its tail.", "The empty d shell of Rb isn't projected on, though those of Ca, Sr and Ba are. So the other atoms' figures take in part of that weight, and can read up to about a fifth higher than they would beside one of those three.", "The rest of the states lies in shells that aren't named, such as most elements' outer s, or in no orbital, as between the atoms. Most metals' empty p shells aren't projected on, so their neighbours' counts and shares take in part of that weight.", "These states are calculated without spin–orbit coupling, which would split Pb 6p, Pt 5d and Rb 4p."], "structure": {"cell": {"a": 12.888, "b": 4.575, "c": 6.637, "beta": 98.51}, "sites": [["Rb", "4i", 0.129, 0, 0.3598], ["Pt", "4i", 0.2065, 0, 0.9102], ["Pb", "4i", 0.4069, 0, 0.1497]], "relaxed_in": "r²SCAN", "starting_structure": "a calculated one from the Alexandria database"}, "values": {"filled_shells": {"Rb 4p": {"electrons_per_atom": 6.0, "centre_eV": -12.22, "lower_mark_eV": -12.4, "upper_mark_eV": -12.1}, "Pt 5d": {"electrons_per_atom": 9.1, "centre_eV": -2.63, "lower_mark_eV": -4.2, "upper_mark_eV": -1.4}, "Pb 6s": {"electrons_per_atom": 1.7, "centre_eV": -8.58, "lower_mark_eV": -9.7, "upper_mark_eV": -4.1}, "Pb 6p": {"electrons_per_atom": 2.7, "centre_eV": -2.16, "lower_mark_eV": -5.0, "upper_mark_eV": -0.3}}, "states_at_the_fermi_level_per_eV_per_atom": 0.28, "mean_states_per_eV_per_atom_in_ranges_from_the_fermi_level": {"−1.5 to 0 eV": 0.5, "−0.3 to 0 eV": 0.41, "0 to 0.3 eV": 0.33, "0 to 1.5 eV": 0.38}, "shares_at_the_fermi_level_percent": {"Pb 6p": 58, "Pt 5d": 26, "Pb 6s": 3, "the rest": 14}, "states_at_the_fermi_level_per_eV_per_atom_of_its_element": {"Pt 5d": 0.22, "Pb 6s": 0.026, "Pb 6p": 0.49}}, "ground_state": {"method": "r²SCAN", "program": "our DFT code", "energy_above_hull_meV_per_atom": 26, "magnetic_order": "none"}, "notes_on_the_results": {"notes": ["Within 1.5 eV of the Fermi level the density of states, per eV and atom and averaged over about 0.1 eV, is highest (0.89) at −1.35 eV. Within 1.5 eV of the Fermi level it is lowest (0.27) at +0.05 eV.", "The remaining notes are on the crystal's structure and ground state.", "The crystal lies 26 meV per atom above another structure of this formula, one built by analogy with a form of RbInPb, in space group P2_1/m."]}, "run_times": {"this_property": ["Our DFT code, r²SCAN single point with density of states (6 atoms, 384 k-points, 2,250-point k-mesh for the density of states): 49 s on 16 vCPUs (Intel Xeon)."]}}